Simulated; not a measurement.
{"formula": "Na5CuO4", "space_group": "P4/nmm", "property": "band gap", "method": {"name": "HSE06, without phonons or spin–orbit coupling, but for the values that name the coupling", "program": "dft", "known_error": "In our one test on a compound with trivalent Cu, Ag or Au, the mixed-valent AgO, HSE06's gap was a few tenths of an eV narrower than the measured one, though it often overstates other metals' gaps between d levels."}, "notes": ["If this gap lies between the filled and the empty d levels of Cu, HSE06 may overstate it, since in pyrite it sets such levels over 1 eV farther apart than GW does (Zhang and Jiang, 2021, Front. Chem. 9, 747972)."], "caution": "The crystal's structure or ground state is in some doubt; see the notes after the results.", "structure": {"origin_choice": 2, "cell": {"a": 7.962, "c": 3.805}, "sites": [["Na", "2a", 0.75, 0.25, 0], ["Na", "8j", 0.065, 0.065, 0.2587], ["Cu", "2c", 0.25, 0.25, 0.763], ["O", "8i", 0.25, 0.0176, 0.7627]], "relaxed_in": "r²SCAN", "starting_structure": "a calculated one from the Alexandria database"}, "values": {"band_gap_eV": 2.08, "gap_type": "direct", "valence_top_at": "Γ", "conduction_bottom_at": "Γ", "least_direct_gap_eV": 2.08, "band_gap_with_spin_orbit_eV": 2.08}, "ground_state": {"method": "r²SCAN", "program": "dft", "energy_above_hull_meV_per_atom": 50, "band_gap_eV": 0.86, "magnetic_order": "none"}, "notes_on_the_results": {"notes": ["Spin–orbit coupling doesn't change the gap in r²SCAN on this structure, and so is taken not to change HSE06's.", "In hindsight, the test on AgO probably shows no error of HSE06's.", "The remaining notes are on the crystal's structure and ground state.", "Learned potentials relaxed some other structures of this formula and put them higher, and DFT didn't calculate them, so one may still be lower."]}, "run_times": {"this_property": ["HSE06 single point (20 atoms, 64 k-points): 32 s on 16 vCPUs (Intel Xeon).", "r²SCAN+SOC single point with band energies (20 atoms, 72 k-points, with a search for the band edges over many further k-points): 28 s on 16 vCPUs (Intel Xeon).", "Together these used 16 vCPU-minutes.", "Of these, the runs added for a study of the band edges with spin–orbit coupling (methods run: r²SCAN+SOC) used 7.5 vCPU-minutes.", "A calculation may also rest on runs that weren't added for it."]}}